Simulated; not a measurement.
{"formula": "Y2HfNi9", "space_group": "R-3m", "property": "electric field gradients and quadrupole couplings", "method": {"name": "r²SCAN", "program": "our DFT code", "known_error": "In our tests on 74 crystals, none a known magnet or with a U, 83 quadrupole couplings lay typically 10% from the measured ones, but small ones can be far off, and in four salts with nearly degenerate d orbitals Fe's Mössbauer splittings were mostly 1.6 to 3 times too large."}, "notes": ["The gradients are for atoms at rest. Vzz is the tensor's principal value of largest size. A coupling is the size of eQVzz/h, for the isotope's tabulated quadrupole moment Q (Stone, IAEA, INDC(NDS)-0833, 2021). A site's number counts its element's sites in the structure's order.", "Spin–orbit coupling is left out, which can move the gradients at and beside Hf. In our tests it moved some heavy elements' by next to nothing, and Bi's in Bi₂Se₃ by over half.", "The gradients are those of the magnetic state, whose order, uneven filling of the orbitals or slight distortion can give a site a gradient or an asymmetry that the structure's symmetry forbids. Where it makes a site's atoms differ, the largest is given. An NQR line leaves out the hyperfine field of that order, which would split it."], "caution": "Some of these results are doubtful; see the notes after them.", "structure": {"cell": {"a": 4.845, "c": 24.175}, "sites": [["Y", "6c", 0, 0, 0.137], ["Hf", "3a", 0, 0, 0], ["Ni", "3b", 0, 0, 0.5], ["Ni", "6c", 0, 0, 0.3335], ["Ni", "18h", 0.1662, 0.8338, 0.2534]], "relaxed_in": "r²SCAN", "starting_structure": "a calculated one from the Alexandria database"}, "values": {"sites": {"Y": {"Vzz_1e21_V_per_m2": -1.43, "asymmetry": 0.0}, "Hf": {"Vzz_1e21_V_per_m2": 20.0, "asymmetry": 0.0, "Vzz_axis": "along c", "isotope": "177Hf", "quadrupole_coupling_size_MHz": 1633, "highest_NQR_line_MHz": 350}, "Ni1": {"Vzz_1e21_V_per_m2": -3.04, "asymmetry": 0.0, "isotope": "61Ni", "quadrupole_coupling_size_MHz": 11.9, "highest_NQR_line_MHz": 5.95}, "Ni2": {"Vzz_1e21_V_per_m2": 1.15, "asymmetry": 0.0, "isotope": "61Ni", "quadrupole_coupling_size_MHz": 4.51, "highest_NQR_line_MHz": 2.25}, "Ni3": {"Vzz_1e21_V_per_m2": -3.06, "asymmetry": 0.15, "isotope": "61Ni", "quadrupole_coupling_size_MHz": 12.0, "highest_NQR_line_MHz": 6.01}}}, "ground_state": {"method": "r²SCAN", "program": "our DFT code", "energy_above_hull_meV_per_atom": 74, "magnetic_order": "ferromagnetic", "kind_of_order_is_decided_in_this_method": false}, "notes_on_the_results": {"notes": ["The gradient at Ni1, Ni2 and Ni3 is less sure than the known error says. In our repeats of gradients over 0.3 × 10²¹ V/m² that passed our other checks, our DFT code's and VASP's sizes differed by over a quarter at 17 of 48 sites of Ni and 12 of 44 of Ir, against 4% of all others.", "At Y, Ni1, Ni2 and Ni3, a coarser mesh of k-points may change the gradient by up to a quarter, or by 0.04 × 10²¹ V/m² where it is small.", "The remaining notes are on the crystal's structure and ground state.", "The magnetic order is undecided, since the lowest states are too close to rank with confidence. DFT often gives a metal weak moments that the real one lacks, so this one's may not be real."]}, "run_times": {"this_property": ["Our DFT code, r²SCAN single point with electric field gradients, 2 runs (12 atoms, spin-polarised): 29 s (1,323 k-points) and 41 s (500 k-points) on 16 vCPUs."]}}